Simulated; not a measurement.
{"material": "amorphous Ca₅₂W₂₇Ni₁₁Hf₁₀", "family": "amorphous metals", "design": {"base": "Ca", "second": "Hf", "second_percent": 10, "third": "Ni", "third_percent": 11, "fourth": "W", "fourth_percent": 27}, "nominal_atomic_percent": {"Ca": 52.0, "Hf": 10.0, "Ni": 11.0, "W": 27.0}, "method": "One cell of this glass, which learned potentials quenched from the melt and DFT then relaxed. One cell's values scatter about the glass's. So fast a quench leaves more disorder than a real glass has, and the composition may really crystallise or unmix. VASP then calculated the cells in r²SCAN at one k-point, without spin. A cell counts as relaxed if no force is over 0.15 eV/Å. For the moduli, our DFT code relaxed the atoms of this cell further, to a tolerance of 0.01 eV/Å, in r²SCAN at one k-point, at VASP's volume and with spin treated as in VASP. Atoms moved by up to 2.28 Å, so the moduli are of a slightly different structure from the other values'. Our DFT code then relaxed the atoms again under each of six strains, at ±1%. A cell gives no moduli if an atom then moves by over 0.15 Å. One k-point is coarse for a metal, so a finer mesh could move the moduli either way. The moduli are Voigt's averages, an upper bound. Neighbours are counted within the mean of their solid-angle shells, and their means are over the atoms. The mean bond length averages each kind of bond's median. The formation energy is from the elements' crystals and molecules, whose runs had their own cutoff and k-meshes, with no correction.", "check_against_measurements": {"summary": "Against measurements on amorphous metals, this method's mean error, and its root-mean-square error in a change, were: density 3% high and 9% (31 cases); Young's modulus 9% low and 17% (58 cases, and 2 with no value). Over amorphous materials of all sorts, they were 1% high and 2% for 50 bond lengths, and 1% high and 13% for 53 coordination numbers. No formation energy or thermal conductivity was compared. Magnetisations were compared almost only for alloys rich in Fe, Co and Ni. The spins start parallel, so a dilute alloy can keep a moment here and really be no ferromagnet, as Co₄₅Y₅₅ did, with 0.12 T. Moduli for which DFT relaxed the atoms under strain, as here, weren't compared with measurements. In those that were, a learned potential proposed how the atoms shift, which relaxes them less fully, and so gives stiffer values. So this record's method is probably further below measured moduli, on average, than that comparison shows.", "properties": {"density": {"bar": "missed, with an error in a change of 9%, against a bar of 5.5% and 80% for predicting no change", "least_change_taken_as_resolved": "10%"}, "Young's modulus": {"bar": "unchecked", "least_change_taken_as_resolved": "22%"}}}, "caution": "Some of these results are doubtful; see the notes after them.", "atoms_in_the_cell": {"Ca": 52, "Hf": 10, "Ni": 11, "W": 27}, "density_g_per_cm3": 5.27, "youngs_modulus_gpa": 27.234, "mean_coordination": 12.0, "mean_bond_length_angstrom": 3.388, "formation_energy_ev_per_atom": 0.274, "bulk_modulus_gpa": 25.73, "shear_modulus_gpa": 10.288, "failures": [], "structure_from_the_learned_potential": {"cubic_cell_side_angstrom": 14.482, "positions_angstrom": {"Ca": [[12.466, 10.039, 13.473], [2.516, 3.707, 3.646], [2.38, 4.335, 10.769], [5.494, 13.232, 6.784], [3.315, 7.264, 3.962], [5.777, 2.356, 10.38], [14.012, 9.433, 9.824], [5.607, 6.18, 11.434], [13.823, 6.226, 13.206], [5.42, 12.912, 10.835], [10.477, 0.631, 10.881], [7.618, 12.845, 3.207], [8.714, 4.542, 12.158], [10.552, 3.679, 8.865], [3.063, 6.1, 0.161], [11.574, 13.739, 14.224], [2.479, 0.695, 11.758], [1.84, 7.37, 7.559], [5.452, 9.89, 13.104], [13.667, 13.13, 11.106], [3.145, 10.415, 5.864], [6.485, 1.55, 3.531], [3.892, 2.091, 6.515], [8.175, 6.843, 7.713], [6.344, 5.101, 4.504], [2.416, 7.998, 11.528], [4.626, 5.304, 7.875], [8.012, 0.827, 13.945], [0.533, 13.374, 0.963], [11.45, 3.039, 14.045], [6.609, 6.922, 0.456], [6.864, 9.673, 5.789], [5.018, 3.086, 14.164], [8.179, 14.376, 8.79], [0.605, 3.004, 0.42], [9.152, 10.361, 1.087], [8.538, 7.55, 3.456], [8.446, 3.93, 1.739], [2.89, 13.746, 3.934], [8.623, 8.624, 11.675], [8.731, 12.114, 12.229], [10.816, 6.764, 0.759], [4.791, 10.306, 2.312], [11.114, 7.626, 9.439], [13.859, 5.012, 8.628], [2.12, 12.04, 8.992], [7.736, 2.867, 6.925], [4.687, 13.601, 0.255], [2.185, 11.465, 12.64], [5.129, 9.307, 9.245], [13.612, 2.188, 10.916], [1.398, 9.211, 0.876]], "Hf": [[12.044, 6.457, 3.971], [10.45, 12.602, 7.274], [10.247, 1.035, 2.279], [11.058, 11.263, 9.863], [0.549, 10.782, 3.739], [0.16, 6.338, 2.328], [10.003, 10.817, 4.705], [8.083, 11.078, 8.929], [12.289, 11.487, 2.503], [1.367, 1.992, 8.389]], "Ni": [[8.11, 12.111, 6.529], [10.229, 12.907, 2.159], [12.709, 2.184, 1.862], [12.847, 4.808, 1.373], [2.509, 14.163, 7.122], [10.82, 8.893, 2.861], [1.948, 4.327, 7.313], [9.37, 9.907, 7.296], [0.119, 14.228, 8.363], [12.531, 14.322, 2.284], [12.06, 14.208, 8.836]], "W": [[13.181, 7.728, 6.828], [11.825, 9.955, 7.312], [12.469, 1.483, 4.522], [11.285, 5.994, 6.747], [0.401, 8.111, 4.595], [9.752, 4.811, 4.901], [0.096, 9.988, 6.564], [12.527, 9.3, 4.621], [11.186, 3.779, 3.022], [0.302, 3.216, 5.926], [0.767, 0.765, 5.823], [12.661, 11.721, 5.411], [10.671, 1.06, 6.846], [11.98, 3.686, 5.84], [13.286, 11.999, 8.179], [13.795, 3.873, 3.54], [13.197, 8.761, 2.254], [0.24, 1.4, 3.308], [10.921, 13.68, 4.416], [13.067, 1.881, 7.624], [8.733, 14.382, 5.656], [9.6, 2.192, 4.634], [14.329, 5.743, 5.491], [14.01, 13.465, 3.984], [12.893, 14.079, 6.461], [10.403, 8.149, 5.858], [0.763, 12.511, 6.241]]}}, "structure_relaxed_by_dft": {"cubic_cell_side_angstrom": 14.401, "positions_angstrom": {"Ca": [[12.369, 9.991, 13.393], [2.927, 2.841, 2.875], [2.27, 4.38, 10.753], [5.368, 13.096, 6.802], [2.679, 6.042, 4.493], [5.508, 2.358, 10.054], [13.969, 9.389, 9.9], [5.569, 6.148, 11.28], [13.73, 6.247, 13.062], [5.457, 12.929, 10.874], [10.321, 0.512, 10.78], [7.348, 12.521, 3.207], [8.526, 4.287, 12.013], [10.419, 3.667, 8.816], [3.119, 6.097, 0.494], [11.505, 13.699, 14.159], [2.428, 0.657, 11.56], [1.674, 7.325, 7.823], [5.492, 9.91, 13.206], [13.598, 12.975, 11.232], [3.09, 9.968, 5.826], [6.551, 1.498, 3.462], [3.887, 2.207, 6.221], [8.093, 6.84, 7.714], [6.135, 5.171, 4.162], [2.433, 7.96, 11.705], [4.579, 5.366, 7.771], [7.914, 0.685, 13.926], [0.541, 13.352, 0.893], [11.396, 3.03, 13.836], [6.767, 6.793, 0.273], [6.867, 9.658, 5.837], [5.01, 3.07, 13.881], [8.023, 0.081, 8.577], [0.567, 2.995, 0.158], [9.093, 10.347, 1.039], [8.474, 7.572, 3.436], [8.516, 3.894, 1.744], [2.957, 13.42, 3.931], [8.531, 8.57, 11.597], [8.714, 12.008, 12.143], [10.767, 6.732, 0.729], [4.586, 9.433, 2.482], [11.048, 7.628, 9.43], [13.689, 4.984, 8.637], [2.185, 11.903, 8.978], [7.622, 3.028, 6.744], [4.531, 13.537, 0.386], [2.226, 11.42, 12.559], [5.058, 9.341, 9.331], [13.496, 1.986, 10.667], [1.232, 9.275, 0.832]], "Hf": [[11.92, 6.488, 3.928], [10.441, 12.652, 7.335], [10.21, 1.015, 2.282], [11.024, 11.244, 9.872], [0.501, 10.728, 3.791], [0.028, 6.491, 2.283], [9.96, 10.926, 4.748], [8.04, 11.138, 8.888], [12.214, 11.53, 2.518], [1.504, 2.045, 8.274]], "Ni": [[8.089, 12.15, 6.491], [10.104, 12.873, 2.251], [12.713, 2.16, 1.711], [12.808, 4.804, 1.279], [2.543, 14.149, 7.165], [10.653, 8.959, 2.901], [1.906, 4.447, 7.253], [9.328, 9.995, 7.282], [0.266, 14.235, 8.431], [12.49, 14.253, 2.289], [12.118, 14.15, 8.888]], "W": [[13.013, 7.715, 6.863], [11.763, 10.023, 7.36], [12.525, 1.544, 4.496], [11.118, 5.99, 6.692], [0.327, 8.084, 4.689], [9.695, 4.79, 4.814], [0.077, 9.971, 6.673], [12.457, 9.318, 4.657], [11.309, 3.723, 2.94], [0.499, 3.259, 5.713], [0.871, 0.763, 5.74], [12.662, 11.753, 5.488], [10.715, 1.154, 6.761], [11.952, 3.774, 5.713], [13.288, 11.995, 8.249], [13.929, 3.93, 3.42], [12.921, 8.814, 2.223], [0.278, 1.406, 3.177], [11.027, 13.68, 4.468], [13.133, 2.073, 7.43], [8.767, 14.344, 5.527], [9.569, 2.256, 4.595], [14.115, 5.728, 5.546], [14.053, 13.409, 3.984], [12.945, 14.085, 6.547], [10.357, 8.209, 5.852], [0.858, 12.474, 6.285]]}}, "notes_on_the_results": {"known_limit": "A later test found that the cells of amorphous Ca₅₂W₂₇Ni₁₁Hf₁₀ have partly unmixed. On average, Ca is 91% of the atoms in a cell's richer half and 29% in the other, where a random mix would give about 61% and 43%. The means over the cells may therefore depend on their size, and needn't be a uniform film's."}, "run_times": ["tight r²SCAN relaxation in our DFT code, 6 runs (100 atoms): 137 to 504 s each on 16 vCPUs (AMD EPYC, Intel Xeon).", "r²SCAN relaxations in our DFT code at a strain of each sign, 26 runs (100 atoms): 160 to 402 s each on 16 vCPUs (AMD EPYC, Intel Xeon)."]}